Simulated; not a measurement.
{"formula": "La2InN", "space_group": "Cmcm", "property": "relaxed structure and formation energy", "method": {"name": "r²SCAN", "program": "dft", "known_error": "On compounds other than oxides and halides in our tests, it missed measured formation enthalpies by 0.06 eV per atom and volumes by 1.6% on average. Its competing phases and elements may have used any of our builds. Put on one zero, their energies agreed within 0.13 meV per atom in nine of ten, but about one magnetic run in fifty ended in another state."}, "notes": ["A learned potential took the relaxation's first steps, and DFT finished it. No distortion of lower symmetry was looked for, except any that an order of spins or orbitals brings, so the crystal may be unstable against one.", "The hull is built from a list of measured and predicted phases of these elements, in the same method. Most of those were relaxed by a learned potential and then loosely by DFT, which in a few left the potential's cell as it was.", "The states at the Fermi level are averaged over about 0.1 eV.", "A label such as La1 counts that element's sites, in the structure's order.", "The formation energy is relative to double hcp La, tetragonal In and N₂ molecules.", "Our list of phases has no other structure of this formula, so none was compared."], "values": {"formation_energy_eV_per_atom": -1.069, "energy_above_hull_meV_per_atom": 45, "cohesive_energy_eV_per_atom": 4.83, "band_gap_eV": 0.0, "states_at_fermi_level_per_eV_per_atom": 0.56, "unenhanced_sommerfeld_coefficient_mJ_per_K2_per_mol_of_atoms": 1.33, "density_g_per_cm3": 6.91, "volume_Å3_per_atom": 24.42, "magnetic_order": "none", "dimensions_of_bonding": 3, "is_polar": false, "nearest_neighbours_Å": {"La–N": 2.55, "In–In": 3.08}, "neighbours": {"La1": "2 N at 2.55 Å (94° apart), 6 In (4 at 3.49 and 2 at 3.64 Å) and 7 La (1 at 3.62, 2 at 3.71 and 4 at 3.76 Å)", "La2": "4 N (2 at 2.59 and 2 at 2.64 Å), 1 In at 3.46 Å and 11 La at 3.56 to 3.76 Å", "In": "4 In (2 at 3.08 and 2 at 3.71 Å, the nearest two 114° apart) and 7 La (1 at 3.46, 4 at 3.49 and 2 at 3.64 Å)", "N": "6 La (2 at 2.55, 2 at 2.59 and 2 at 2.64 Å) [NLa₆ octahedron, angles 86 to 94°]"}, "lowest_mixture_of_other_formulas": [{"formula": "LaN", "space_group": "I4mm", "share_of_atoms": 0.357, "formation_energy_eV_per_atom": -1.531, "structure_is_from": "our own calculations"}, {"formula": "La3InN", "space_group": "Pm-3m", "share_of_atoms": 0.357, "formation_energy_eV_per_atom": -1.038, "structure_is_from": "the Materials Project"}, {"formula": "La3In5", "space_group": "Cmcm", "share_of_atoms": 0.286, "formation_energy_eV_per_atom": -0.686, "structure_is_by_analogy": true}], "energy_above_that_mixture_meV_per_atom": 45}, "structure": {"cell": {"a": 3.714, "b": 20.407, "c": 5.155}, "sites": [["La", "4c", 0, 0.1122, 0.25], ["La", "4c", 0, 0.2894, 0.25], ["In", "4c", 0, 0.4588, 0.25], ["N", "4c", 0, 0.6976, 0.25]], "relaxed_in": "r²SCAN", "before_relaxation": {"source": "a calculated one from the Alexandria database", "space_group": "Cmcm", "cell": {"a": 3.702, "b": 20.495, "c": 5.179}, "sites": [["La", "4c", 0, 0.113, 0.25], ["La", "4c", 0, 0.2892, 0.25], ["In", "4c", 0, 0.4584, 0.25], ["N", "4c", 0, 0.6973, 0.25]]}}, "notes_on_the_results": {"notes": ["Through its 2 N, La1 shares an edge with 1 La, and corners with 8 La (La–N–La 94 to 178°). Through its 4 N, La2 shares edges with 5 La, and corners with 10 La (La–N–La 89 to 178°). That count leaves out In.", "The LaN in the mixture lies 12 meV per atom below a measured form, which is in space group Fm-3m (COD 1537959).", "The relaxed crystal is itself among the listed phases, one from Alexandria.", "No lower state came from starting with parallel or opposed spins."]}, "run_times": {"relaxation_and_ground_state": ["The learned potential PET-MAD, first guess at the structure, which DFT may not use (8 atoms): 9 s on 4 vCPUs (AMD EPYC).", "r²SCAN single point, 12 runs: from 7 s (8 atoms, 160 k-points, light settings) to 4.0 min (16 atoms, 80 k-points, spin-polarised, light settings) on 4 vCPUs, summing to 8.6 min.", "r²SCAN relaxation (8 atoms, 200 k-points, 7 steps): 32 s on 4 vCPUs (Intel Xeon 6975P-C).", "r²SCAN single point with band energies (8 atoms, 288 k-points, bands at 220 k-points): 12 s on 16 vCPUs (AMD EPYC).", "Together these used 40 vCPU-minutes."]}}